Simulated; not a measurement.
{"formula": "InSe3", "space_group": "P1", "property": "point defect", "of": {"defect": "In vacancy", "site_is_one_of": [["In", "1a", 0, 0, 0], ["In", "1a", 0.4626, 0.276, 0.6024]]}, "method": {"name": "r²SCAN+rVV10 supercell at one k-point, searched from several starting structures in PBEsol, corrected for its size, and set against HSE06's band edges", "program": "VASP 6.6.1, with our DFT code for the band edges and the permittivity, and pydefect 0.10.1 for the correction"}, "notes": ["Only the nearest neighbours are listed, so longer bonds may be left out."], "caution": "Some of these results are doubtful; see the notes after them.", "values": {"stable_charges": null, "transition_levels": null, "formation_energy_with_fermi_level_at_valence_band_top_eV": null, "formation_energy_with_fermi_level_in_mid_gap_eV": null}, "structure": {"cell": {"a": 3.958, "b": 7.091, "c": 8.586, "alpha": 71.81, "beta": 88.46, "gamma": 80.68}, "sites": [["In", "1a", 0, 0, 0], ["In", "1a", 0.4626, 0.276, 0.6024], ["Se", "1a", 0.033, 0.3248, 0.2339], ["Se", "1a", 0.3261, 0.5425, 0.3147], ["Se", "1a", 0.4531, 0.0375, 0.2218], ["Se", "1a", 0.5684, 0.7863, 0.912], ["Se", "1a", 0.5727, 0.9018, 0.621], ["Se", "1a", 0.9267, 0.3548, 0.7749]], "relaxed_in": "r²SCAN+rVV10", "starting_structure": "a calculated one from the Alexandria database"}, "ground_state": {"method": "r²SCAN+rVV10", "program": "our DFT code", "energy_above_hull_meV_per_atom": 84, "magnetic_order": "none"}, "notes_on_the_results": {"notes": ["Charges from +3 to −1 were calculated, in a supercell of 48 atoms whose images lie 11.5 Å apart. There, at one mean-value k-point, away from Γ, VASP relaxed 15 defect structures with PBEsol, and then, with r²SCAN+rVV10, the best at each charge that the defect held. A relaxation stops, often at its first step in the second functional, once it is predicted to gain under 4 meV more in the first or 8 meV in the second, and that gain is counted. One that runs out of steps may have up to 50 meV left. The size correction (after Kumagai and Oba) uses a static permittivity of 8.4 to 18.6 by axis, from our DFT code's perturbation theory with r²SCAN. That functional gives this crystal a direct gap of only 0.52 eV, so the permittivity is a rough one, from a coarse k-mesh that avoids the points of high symmetry.", "The band edges are HSE06's, by our DFT code, 1.0 eV apart. Aligned by the mean electrostatic potential, HSE06's valence-band top lies 0.28 eV below r²SCAN+rVV10's, and its conduction-band bottom 0.23 eV above r²SCAN+rVV10's, whose gap is 0.44 eV with the supercell's settings. Unless it is said below, a deep level stays put while those edges move, so its depth changes by that edge's shift.", "The defect's levels aren't settled, since at a charge of +3 and −1 the whole cell rearranged. Started from the same rearrangement, the perfect supercell gains nothing that matters in PBEsol, so the rearrangement is the defect's own, and reaches too far for this cell.", "The study goes on without counting those runs of the defect, so none of the numbers below is settled. That leaves no calculated state at a charge of −1, though one there may be stable. It may lie far lower, so any formation energy below may be far too high, and any charge beyond those that were calculated is a guess. As the Fermi level rises through the gap, the defect's charge goes from +1 to 0. (+1/0) isn't settled: at a charge of 0, not every starting structure settled in the search for a distortion that traps its electron. It isn't known whether the defect can turn negative.", "At a charge of +1, one Se atom nearby moves 1.1 Å, and then has 1 Se at 2.27 Å, while 5 other Se atoms move 0.7 to 1.1 Å, and 4 atoms have between them formed 2 Se–Se bonds of 2.78 to 2.85 Å.", "Formation energy, not settled: 0.97 eV with the Fermi level in mid-gap (0.49 eV at the valence-band top and 1.41 eV or less at the conduction-band bottom), under the conditions of growth that favour the defect most, with a chemical potential, counted from the element at 0 K, of −1.69 eV for In, in equilibrium with elemental Se and solid In₂Se₃ (structure by analogy). These energies put the crystal 84 meV per atom above its competing phases of other formulas, so it is taken as level with them, which narrows the chemical potentials' range or fixes them.", "At a charge of +3, +2, +1 and −1 at least one starting structure didn't settle, or rearranged the whole cell, and is left out. It didn't settle on every site, so a lower one may have been missed.", "These further numbers aren't settled. A state at a charge of −1 isn't counted, since the whole cell rearranged. A state at a charge of 0 isn't counted, since a carrier might trap itself more deeply. Another state at a charge of +3 isn't counted, since the whole cell rearranged, and some of the charge is in a band. If they are counted, then by r²SCAN+rVV10's own states, at +3, +2, +1, 0 and −1, (+1/−1) lies 0.13 eV above the valence-band top, the metastable (+1/0) lies 0.42 eV below the conduction-band bottom and the uncounted state at a charge of +3 misses being stable by 1.72 eV. A carrier in a wide orbital is counted from its band edge there, and moves with it from r²SCAN to HSE06. The energy of so spread a hole depends on the cell. At its one k-point, the perfect crystal's highest filled level lies 0.12 eV below the valence-band top. The formation energy in mid-gap is then 0.27 eV, under the conditions of growth that favour the defect most. At a charge of 0 the search for a trapped electron found one that is bound by 0.59 eV, but its level reached the gap's other edge, where this method can't follow it. The distortion that traps the electron costs 0.20 eV, so that its light would peak at 0.16 eV.", "The remaining notes are on the crystal's structure and ground state.", "Another structure of this formula, one from Alexandria in space group P1 too but with its atoms arranged differently, lies 22 meV per atom below the crystal.", "In r²SCAN+rVV10, a gap as narrow as this crystal's is often half the real one, or less."], "on_the_method": {"known_error": "This sort of defect wasn't checked systematically, but donors' levels deeper than 0.1 eV were 0.4 eV from measured ones on average, and anion vacancies' 0.6 eV; formation energies were 0.5 eV off for Schottky and Frenkel pairs, nearly all in halides, and a like calculation of neutral oxygen vacancies was 0.8 eV off."}}, "run_times": {"this_property": ["Our DFT code, r²SCAN single point (8 atoms, 48 k-points): 18 s on 4 vCPUs (AMD EPYC).", "Our DFT code, r²SCAN single point (8 atoms, 192 k-points): 18 s on 16 vCPUs (AMD EPYC).", "Our DFT code, r²SCAN single point with band energies, 2 runs (8 atoms, 112 k-points): 14 s (bands at 61 k-points) and 24 s (bands at 330 k-points) on 16 vCPUs (AMD EPYC).", "Our DFT code, r²SCAN single point with band energies (8 atoms, 112 k-points, bands at 30 k-points): 25 s on 4 vCPUs (AMD EPYC).", "Our DFT code, HSE06 single point with band energies (8 atoms, 84 k-points, bands at 5 k-points): 4.0 min on 16 vCPUs (AMD EPYC).", "Our DFT code, r²SCAN single point with band energies (8 atoms, 96 k-points, bands at 4 k-points): 38 s on 4 vCPUs (Intel Xeon).", "Our DFT code, r²SCAN DFPT permittivity and Born charges with their ground state (8 atoms, 48 k-points): 3.7 min on 16 vCPUs (Intel Xeon).", "Our DFT code, r²SCAN DFPT Γ-point phonons with their ground state (8 atoms, 48 k-points): 80 s on 16 vCPUs (Intel Xeon).", "pydefect, finite-size charge corrections, 26 runs: 2 to 4 s each on 4 vCPUs, summing to 65 s.", "Its runs, timed or not, include those on the perfect crystal, and any on an element, but not those behind its hull of competing phases."]}}